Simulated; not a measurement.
{"series": "The size of Co on a site of Ti in metals", "what_changes": "the host", "about": "These values are gathered from the members' own records, and the series may have further members that aren't given here. A pair of members is compared in the methods that have both. The methods disagree on it if two put it in opposite orders, each by more than any stated margin, and it's otherwise too close to tell if one is within that margin. Signs are counted likewise. A percentage is null where the mean size is within the margin. Agreement between methods doesn't show that they're right.", "quantities": [{"quantity": "the relaxation volume, in Å³", "methods_and_checks": ["Plane-wave PAW DFT, from supercells' stresses, with each method on its own lattice. On about 4×4×4 k-points the main method (PBEsol, or RPBE in Fe, Co and Ni) missed 63 measured volumes of solutes and vacancies in elemental metals by just over 25% of their mean size on average, with every clear sign right, which narrowly fails a mark that was set beforehand. It was worst in iron and for both vacancies that were checked, whose contractions came out about twice the measured ones. No compound was checked. The series' departures from straight lines depend on the k-mesh, and are unsure."], "members": [{"member": "C54 TiSi2", "PBEsol": -7.3, "r²SCAN": -7.7, "RPBE": -7.2}, {"member": "rock-salt TiC", "PBEsol": -3.8, "r²SCAN": -3.8, "RPBE": -3.7}, {"member": "rock-salt TiN", "PBEsol": -1.0, "r²SCAN": -0.7, "RPBE": -0.7}], "agreement": {"margin": 0.7, "all methods": {"on_each_member's_sign": {"agree": 2, "disagree": 0, "too_close_to_tell": 1}, "on_each_pair's_order": {"agree": 3, "disagree": 0}}, "r²SCAN against PBEsol": {"on_each_member's_sign": {"agree": 2, "disagree": 0, "too_close_to_tell": 1}, "on_each_pair's_order": {"agree": 3, "disagree": 0}, "mean_difference": -0.0333, "mean_absolute_difference_as_percent_of_the_mean_size": 5.8, "mean_absolute_difference_in_changes_between_members_as_percent_of_their_mean_size": 11.1}, "RPBE against PBEsol": {"on_each_member's_sign": {"agree": 2, "disagree": 0, "too_close_to_tell": 1}, "on_each_pair's_order": {"agree": 3, "disagree": 0}, "mean_difference": 0.167, "mean_absolute_difference_as_percent_of_the_mean_size": 4.1, "mean_absolute_difference_in_changes_between_members_as_percent_of_their_mean_size": 3.2}}}]}